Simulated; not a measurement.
{"material": "NiAl(110) on AlN(10−10) (wurtzite structure)", "family": "metal films on covalent crystals", "design": {"metal": "NiAl(110)", "substrate": "AlN(10-10)"}, "interface": "NiAl(110) on AlN(10−10) (wurtzite structure)", "metal_structure": "caesium chloride", "model": "A clean film on a clean face, at 0 K. It is strained to a common cell with at least six of its atoms to a layer, and never to a smaller one or a multiple of that, even where the two lattices match, so it usually meets the face at many different sites. The work of adhesion is the work to part them, or twice the metal's surface energy if that is less. The contact angle follows from it by the Young–Dupré equation.", "method": "r²SCAN+rVV10 with PAW at 450 eV, in the DFT code. The learned potential PET-MAD searched for the face's reconstruction and the film's placing, and DFT relaxed the lowest that it found, with the ceramic's lower half held and the film's outer layers rigid. There is no dipole correction. Each material's crystal and surface energy, and an insulator's band edges, were calculated once beforehand, and aren't among this design's timed runs.", "check_against_measurements": {"summary": "This method failed its check. The work of adhesion was compared with published wetting, mostly read at second hand. Nearly all is of liquid drops, whose works were divided by 0.78, the median ratio of the liquids' measured tensions to the calculated surface energies. On 27 pairs, changes were 0.65 J/m² off, where 0.45 was allowed and predicting none gives 0.61, and the values were 0.7 J/m² too high on average, perhaps because the measured faces were oxidised. Changes of metal on one crystal were 0.44 off, against 0.70, and changes of crystal 0.92, against 0.36. The angle was not scored, and the height and the barrier are unchecked. Only six of the listed crystals were compared, and no film of Sb, Bi or a compound.", "properties": {}}, "warnings": ["The film is perfectly ordered, and none of its elements is let gather at a face. Its contact angle is only formal."], "work_of_adhesion_J_per_m2": 2.22, "work_to_part_J_per_m2": 2.22, "work_to_part_before_sides_relax_J_per_m2": 3.06, "work_to_part_by_PET_MAD_J_per_m2": 1.78, "given_back_as_sides_relax_J_per_m2": {"film": 0.31, "ceramic": 0.53}, "contact_angle_degrees": 84, "metal_surface_energy_J_per_m2": 2.0, "ceramic_surface_energy_mean_of_both_faces_J_per_m2": 2.61, "first_layer_above_highest_ceramic_atom_angstrom": 2.15, "first_layer_to_nearest_ceramic_atom": {"Al–Al": {"least_angstrom": 2.63, "mean_angstrom": 2.74, "film_atoms": 4, "film_atoms_near_the_least": 4, "near_means_within_angstrom": 0.35}, "Al–N": {"least_angstrom": 1.94, "mean_angstrom": 2.62, "film_atoms": 4, "film_atoms_near_the_least": 2, "near_means_within_angstrom": 0.35}, "Ni–Al": {"least_angstrom": 2.42, "mean_angstrom": 2.84, "film_atoms": 4, "film_atoms_near_the_least": 2, "near_means_within_angstrom": 0.35}, "Ni–N": {"least_angstrom": 2.09, "mean_angstrom": 2.91, "film_atoms": 4, "film_atoms_near_the_least": 1, "near_means_within_angstrom": 0.35}}, "in_the_top_angstrom_of_a_cell_of_the_bare_face": "2 N and 2 Al", "area_angstrom2": 46.3, "film_principal_strains": [0.0658, -0.0595], "angle_as_laid_between_film_shortest_in_plane_bond_and_face_shortest_repeat_degrees": 0.0, "k_mesh": [4, 3, 1], "electron_barrier_with_HSE06_edges_eV": 3.05, "ceramic_HSE06_gap_on_its_mesh_eV": 5.63, "barrier_range_over_the_middle_atoms_eV": 0.47, "barrier_definition": "The bulk's HSE06 conduction edge, lined up on the electrostatic potential at the slab's middle atoms, less the slab's r²SCAN+rVV10 Fermi level. The range is the span of those atoms' line-ups. That span is between single sites of a thin, relaxed slab, and isn't the mean's error. In 173 test designs the innermost atoms alone moved the mean by at most about 0.25 eV.", "bulk_HSE06_and_r2SCAN_edges_seconds_on_16_CPUs": 20, "crystals": ["NiAl is indexed in Pm-3m, with a = 2.857 Å, as DFT relaxed it. It started from the Crystallography Open Database's entry 9008802, which PET-MAD relaxed first."], "structure_relaxed_by_PET_MAD": {"cell_angstrom": [[3.103, 4.973, 0.0], [-6.206, 4.973, 0.0], [0.0, 0.0, 28.172]], "elements": ["Al", "Al", "Al", "N", "N", "N", "Al", "Al", "Al", "N", "N", "N", "Al", "Al", "Al", "N", "N", "N", "Al", "Al", "Al", "N", "N", "N", "Al", "Al", "Al", "N", "N", "N", "Al", "Al", "Al", "N", "N", "N", "Al", "Al", "Al", "N", "N", "N", "Al", "Al", "Al", "N", "N", "N", "Al", "Al", "Al", "Al", "Ni", "Ni", "Ni", "Ni", "Al", "Al", "Al", "Al", "Ni", "Ni", "Ni", "Ni", "Al", "Al", "Al", "Al", "Ni", "Ni", "Ni", "Ni", "Al", "Al", "Al", "Al", "Ni", "Ni", "Ni", "Ni"], "positions_angstrom": [[0.0, 0.127, 5.695], [0.0, 5.099, 5.695], [-3.103, 5.099, 5.695], [-3.103, 6.848, 5.5], [-0.0, 1.876, 5.5], [0.0, 6.848, 5.5], [-1.551, 7.432, 6.265], [-4.654, 7.432, 6.265], [-1.551, 2.459, 6.265], [-4.654, 4.358, 6.333], [1.552, 4.358, 6.333], [-1.551, 4.358, 6.333], [-4.654, 4.988, 8.169], [1.552, 4.988, 8.169], [-1.551, 4.988, 8.169], [-1.552, 6.874, 8.143], [-4.654, 6.874, 8.143], [-1.552, 1.901, 8.143], [-3.103, 7.455, 9.022], [-0.0, 2.483, 9.022], [-0.0, 7.455, 9.022], [-3.103, 9.353, 9.022], [-0.0, 4.38, 9.022], [-3.103, 4.38, 9.022], [-3.112, 9.953, 10.832], [0.002, 4.967, 10.833], [-3.097, 4.978, 10.815], [-3.108, 6.877, 10.821], [-0.0, 1.901, 10.839], [0.009, 6.863, 10.819], [-1.544, 7.472, 11.658], [1.549, 2.504, 11.711], [-1.553, 2.468, 11.73], [-4.651, 4.394, 11.707], [1.549, 4.397, 11.771], [-1.553, 4.366, 11.718], [-4.628, 5.005, 13.488], [1.532, 4.95, 13.606], [-1.561, 4.959, 13.502], [-1.537, 6.841, 13.429], [-4.636, 6.888, 13.526], [-1.575, 1.869, 13.566], [-3.025, 7.467, 14.321], [0.004, 2.43, 14.471], [-3.173, 2.544, 14.346], [-3.046, 9.347, 14.411], [-0.055, 4.335, 14.467], [-3.111, 4.392, 14.375], [0.808, 6.822, 16.76], [-2.441, 9.454, 16.264], [2.374, 9.433, 16.298], [-0.804, 11.786, 16.741], [-0.013, 9.269, 16.464], [3.108, 6.903, 16.849], [-1.566, 6.951, 16.591], [1.518, 4.332, 16.928], [-0.771, 8.115, 18.597], [2.314, 5.616, 18.713], [0.762, 10.576, 18.568], [3.882, 8.082, 18.745], [1.561, 8.204, 18.604], [-1.571, 10.502, 18.629], [-0.041, 5.595, 18.66], [-3.079, 8.118, 18.651], [0.773, 6.853, 20.651], [-2.33, 9.34, 20.651], [2.325, 9.34, 20.651], [-0.778, 11.826, 20.651], [-0.002, 9.34, 20.651], [3.101, 6.853, 20.651], [-1.554, 6.853, 20.651], [1.549, 4.367, 20.651], [-0.778, 8.096, 22.672], [2.325, 5.61, 22.672], [0.773, 10.583, 22.672], [3.876, 8.096, 22.672], [1.549, 8.096, 22.672], [-1.554, 10.583, 22.672], [-0.002, 5.61, 22.672], [-3.105, 8.096, 22.672]]}, "structure_relaxed_by_DFT": {"cell_angstrom": [[3.103, 4.973, 0.0], [-6.206, 4.973, 0.0], [0.0, 0.0, 28.172]], "elements": ["Al", "Al", "Al", "N", "N", "N", "Al", "Al", "Al", "N", "N", "N", "Al", "Al", "Al", "N", "N", "N", "Al", "Al", "Al", "N", "N", "N", "Al", "Al", "Al", "N", "N", "N", "Al", "Al", "Al", "N", "N", "N", "Al", "Al", "Al", "N", "N", "N", "Al", "Al", "Al", "N", "N", "N", "Al", "Al", "Al", "Al", "Ni", "Ni", "Ni", "Ni", "Al", "Al", "Al", "Al", "Ni", "Ni", "Ni", "Ni", "Al", "Al", "Al", "Al", "Ni", "Ni", "Ni", "Ni", "Al", "Al", "Al", "Al", "Ni", "Ni", "Ni", "Ni"], "positions_angstrom": [[0.0, 0.127, 5.695], [0.0, 5.099, 5.695], [-3.103, 5.099, 5.695], [-3.103, 6.848, 5.5], [0.0, 1.876, 5.5], [0.0, 6.848, 5.5], [-1.551, 7.432, 6.265], [-4.654, 7.432, 6.265], [-1.551, 2.459, 6.265], [-4.654, 4.358, 6.333], [1.552, 4.358, 6.333], [-1.551, 4.358, 6.333], [-4.654, 4.988, 8.169], [1.552, 4.988, 8.169], [-1.551, 4.988, 8.169], [-1.552, 6.874, 8.143], [-4.654, 6.874, 8.143], [-1.552, 1.901, 8.143], [-3.103, 7.455, 9.022], [0.0, 2.483, 9.022], [0.0, 7.455, 9.022], [-3.103, 9.353, 9.022], [0.0, 4.38, 9.022], [-3.103, 4.38, 9.022], [-3.114, 9.95, 10.833], [0.001, 4.964, 10.834], [-3.1, 4.976, 10.816], [-3.112, 6.874, 10.817], [-0.003, 1.899, 10.834], [0.006, 6.861, 10.815], [-1.548, 7.466, 11.663], [1.547, 2.497, 11.714], [-1.557, 2.464, 11.732], [-4.654, 4.389, 11.7], [1.547, 4.391, 11.763], [-1.556, 4.361, 11.706], [-4.632, 4.993, 13.492], [1.532, 4.946, 13.611], [-1.572, 4.953, 13.496], [-1.545, 6.834, 13.418], [-4.644, 6.881, 13.513], [-1.573, 1.863, 13.549], [-3.034, 7.453, 14.326], [-0.0, 2.436, 14.465], [-3.174, 2.521, 14.348], [-3.046, 9.335, 14.407], [-0.068, 4.339, 14.444], [-3.114, 4.369, 14.356], [0.814, 6.833, 16.758], [-2.476, 9.491, 16.26], [2.394, 9.457, 16.279], [-0.803, 11.824, 16.738], [-0.03, 9.335, 16.448], [3.106, 6.943, 16.84], [-1.554, 6.982, 16.61], [1.512, 4.349, 16.957], [-0.747, 8.132, 18.58], [2.322, 5.646, 18.702], [0.764, 10.601, 18.544], [3.9, 8.084, 18.744], [1.577, 8.232, 18.598], [-1.563, 10.504, 18.612], [-0.041, 5.596, 18.656], [-3.054, 8.152, 18.64], [0.788, 6.867, 20.635], [-2.315, 9.353, 20.635], [2.339, 9.353, 20.635], [-0.764, 11.84, 20.635], [0.012, 9.353, 20.635], [3.115, 6.867, 20.635], [-1.54, 6.867, 20.635], [1.563, 4.381, 20.635], [-0.764, 8.11, 22.656], [2.339, 5.624, 22.656], [0.788, 10.597, 22.656], [3.89, 8.11, 22.656], [1.563, 8.11, 22.656], [-1.54, 10.597, 22.656], [0.012, 5.624, 22.656], [-3.091, 8.11, 22.656]]}, "run_times": ["search of a film's placings with PET-MAD (80 atoms): 57 s on 16 vCPUs (AMD EPYC).", "r²SCAN+rVV10 relaxation of a slab, 5 runs (32 to 80 atoms): 38 to 103 s each on 16 vCPUs (AMD EPYC, Intel Xeon).", "r²SCAN+rVV10 levels of a slab (80 atoms): 65 s on 16 vCPUs (Intel Xeon)."]}